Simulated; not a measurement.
{"conductor": "Al3Sc (L12)", "space_group": "Pm-3m (221)", "shape": "a free-standing wire along [100]", "atoms_in_the_bare_cut's_repeat": "Al12Sc4", "nominal_diameter_nm_at_r²SCAN's_lattice": 0.92, "series": ["The wires of Al3Sc (L12) along [100]"], "about": "The ballistic conductance counts the channels that are open along the current, with the atoms at rest. It's the most that this perfect periodic structure could pass, with ideal contacts, and isn't a resistivity: a real line conducts far less once it's longer than a mean free path, and roughness can scatter its surface's states most.", "method": "Plane-wave PAW DFT in VASP, in r²SCAN, PBEsol and RPBE, at 450 eV, with the datasets Al and Sc_sv, about 11 Å of vacuum and no dipole correction. The structure is r²SCAN's, and in PBEsol and RPBE it's scaled evenly to that method's own bulk volume, without being relaxed again. The self-consistent run, which gives the work function, has a Gaussian smearing of 0.06 eV, and k-points that span 60 Å or more. In its fixed potential we took the bands and their slopes at 52 k-points in r²SCAN, on a mesh that is 4 times as fine near the Fermi level. Our own script then continued each level linearly across its cell of that mesh, found the chemical potential at 300 K, and averaged the number of open channels over the electrons' energies. The bulk's values are calculated likewise, along the same direction. The nominal diameter and cross-section are those of a cylinder that holds the conductor's atoms at the bulk's mean volume for an atom. The excess energy is at 0 K, over as much of the bulk crystal as its atoms make. 1 fΩ m² is 10⁻¹⁵ Ω m², and one quantum is 77.5 µS.", "structure_found_by": "Of the round cuts of about this diameter through the crystal, we took the one that breaks the fewest bonds for its girth and keeps near the formula, by a count of bonds and not by DFT. It keeps r²SCAN's bulk lattice along its axis, in the shortest repeat. PBEsol relaxed all its atoms, both as cut and from a shaken start with no symmetry. The shaken one ended no lower, to within 6 meV, so r²SCAN then relaxed the other. Longer repeats and other packings weren't searched, so it needn't be the lowest form, and a real wire might reconstruct or break up. r²SCAN's relaxation has 0.1 eV of smearing, and k-points that span 40 Å or more. With those it also tried a start with parallel moments and one with mixed signs. No moment of 0.1 μB stayed that lowers the cell by 3 meV, so the final runs start with no spin. r²SCAN was also searched again with its final run's settings, from parallel and mixed moments, and the lowest settled state is taken if it's over 3 meV lower, in that method alone and with no further relaxation.", "tests": "Our sums gave free electrons' exact conductance within 1% in one, two and three dimensions, but they can miscount at a node or a small gap, usually upwards, unless the mesh there is very fine. Several metals' bulk conductances are within about 1% of those that a second code, our DFT code, gave by another method, and CoSi's and CuAl2's within 3%. A finer mesh moved most tested bulks' by at most about 1%. In six wires, of Cu, Ru, Mo, NiAl, CoSi and NbAs, a cutoff of 600 eV, 5 Å more vacuum or denser k-points in the self-consistent run moved r²SCAN's conductance by at most 1.3%, its excess energy by 0.2% and its work function by 0.09 eV (2%). Two other settings matter more. ", "lab_check": "The conductance hasn't been checked against measurements. The work functions missed our check, on 24 clean faces of ten elements, in films of 1.5 nm or more, against Derry, Kern and Worth's recommended values (as arXiv:1902.07811 quotes them). On average r²SCAN's were 0.28 eV (5.9%) off, PBEsol's 0.20 eV (4.2%) and RPBE's 0.41 eV (8.7%), mostly too low, where our mark was 5%. Their changes between faces were 38 to 43% off, against a mark of 35%, though about 89% had the right sign.", "doubts": ["Some of these results are doubtful; see the notes after them."], "results": {"r²SCAN": {"ballistic_conductance_along": {"[100]": {"in_quanta_of_2e2_over_h": 2.57, "per_area_of_the_cross_section_per_fOhm_m2": 0.299, "the_bulk's_per_fOhm_m2": 0.581, "over_the_bulk's": 0.514, "quanta_with_the_chemical_potential_shifted_by_eV": {"-0.2": 5.14, "-0.1": 5.27, "+0.1": 3.77, "+0.2": 5.6}, "conductivity_over_the_bulk's_if_all_states_had_one_lifetime": 0.215}}, "density_of_states_at_the_chemical_potential_per_eV_and_atom_of_the_conductor": 0.329, "the_bulk's_density_of_states": 0.291, "work_function_eV": 3.74, "excess_energy_eV_per_atom": 0.805, "excess_energy_per_nominal_surface_J_m2": 1.74}, "PBEsol": {"lengths_scaled_by": 0.9967, "ballistic_conductance_along": {"[100]": {"in_quanta_of_2e2_over_h": 2.84, "per_area_of_the_cross_section_per_fOhm_m2": 0.332, "the_bulk's_per_fOhm_m2": 0.584, "over_the_bulk's": 0.568, "quanta_with_the_chemical_potential_shifted_by_eV": {"-0.2": 4.54, "-0.1": 5.65, "+0.1": 3.92, "+0.2": 5.58}, "conductivity_over_the_bulk's_if_all_states_had_one_lifetime": 0.248}}, "density_of_states_at_the_chemical_potential_per_eV_and_atom_of_the_conductor": 0.389, "the_bulk's_density_of_states": 0.31, "work_function_eV": 3.75, "excess_energy_eV_per_atom": 0.828, "excess_energy_per_nominal_surface_J_m2": 1.81}, "RPBE": {"lengths_scaled_by": 1.0122, "ballistic_conductance_along": {"[100]": {"in_quanta_of_2e2_over_h": 2.72, "per_area_of_the_cross_section_per_fOhm_m2": 0.307, "the_bulk's_per_fOhm_m2": 0.574, "over_the_bulk's": 0.535, "quanta_with_the_chemical_potential_shifted_by_eV": {"-0.2": 4.2, "-0.1": 5.67, "+0.1": 3.82, "+0.2": 5.52}, "conductivity_over_the_bulk's_if_all_states_had_one_lifetime": 0.243}}, "density_of_states_at_the_chemical_potential_per_eV_and_atom_of_the_conductor": 0.393, "the_bulk's_density_of_states": 0.328, "work_function_eV": 3.66, "excess_energy_eV_per_atom": 0.697, "excess_energy_per_nominal_surface_J_m2": 1.47}}, "agreement_on_the_conductance_per_area": {"[100]": {"range_across_methods_as_percent_of_their_mean": 11, "it_is": "below the bulk's in every method"}}, "inside_the_wire": {"about": "In r²SCAN. The shares of the conductance along [100] weigh each state by its projections on the atoms' spheres, which favour d orbitals.", "a_bond_joins_atoms_of_the_ideal_cut_within_A": 3.47, "percent_of_the_bulk's_bonds_lost": 31, "mean_change_in_a_bond's_length_percent": -0.9, "widest_distance_across_between_nuclei_A": 8.3, "percent_of_atoms_that_lost_a_bond": 88, "percent_of_the_conductance_on_those": 97}, "structure_in_r²SCAN": {"repeat_A": [[4.0866, 0.0, 0.0]], "currents'_directions": {"[100]": [1.0, 0.0, 0.0]}, "atoms_A": [["Al", 2.043, 3.915, 8.4], ["Al", 0.0, 5.81, 8.4], ["Sc", 0.0, 3.73, 10.467], ["Sc", 0.0, 3.73, 6.334], ["Al", 2.043, 5.87, 10.44], ["Al", 2.043, 5.87, 6.361], ["Al", 0.0, 1.661, 8.401], ["Al", 2.043, 7.764, 8.4], ["Al", 2.043, 1.725, 10.038], ["Al", 2.043, 1.725, 6.763], ["Sc", 0.0, 7.848, 10.389], ["Sc", 0.0, 7.848, 6.412], ["Al", 2.043, 4.189, 12.518], ["Al", 2.043, 4.19, 4.282], ["Al", 0.0, 5.863, 12.453], ["Al", 0.0, 5.863, 4.348]]}, "notes_on_the_results": {"doubts": ["In r²SCAN, PBEsol and RPBE the conductance changes by over half within 0.1 eV of the chemical potential, so a small error in the levels would move it much."]}, "run_times": ["r²SCAN relaxation of a bulk crystal, in VASP (4 atoms): 21 s on 16 vCPUs (AMD EPYC).", "r²SCAN bands of a bulk crystal, in VASP (4 atoms): 249 s on 32 vCPUs (Intel Xeon).", "PBEsol relaxation of a bulk crystal, in VASP, 2 runs (4 atoms): 11 to 19 s each on 16 vCPUs (AMD EPYC).", "PBEsol bands of a bulk crystal, in VASP (4 atoms): 132 s on 32 vCPUs (AMD EPYC).", "RPBE relaxation of a bulk crystal, in VASP, 2 runs (4 atoms): 11 to 17 s each on 16 vCPUs (AMD EPYC).", "RPBE bands of a bulk crystal, in VASP (4 atoms): 50 s on 32 vCPUs (AMD EPYC).", "PBEsol relaxation of a wire, in VASP, 2 runs (16 atoms): 67 to 131 s each on 32 vCPUs (AMD EPYC, Intel Xeon).", "r²SCAN relaxation of a wire, in VASP (16 atoms): 329 s on 32 vCPUs (AMD EPYC).", "r²SCAN single point of a wire, in VASP, 4 runs (16 atoms): 229 to 454 s each on 32 vCPUs (AMD EPYC, Intel Xeon).", "r²SCAN bands of a wire, in VASP (16 atoms): 530 s on 32 vCPUs (AMD EPYC).", "r²SCAN single point of a bulk crystal, in VASP (4 atoms): 74 s on 16 vCPUs (AMD EPYC).", "PBEsol bands of a wire, in VASP (16 atoms): 209 s on 32 vCPUs (Intel Xeon).", "PBEsol single point of a bulk crystal, in VASP (4 atoms): 25 s on 16 vCPUs (AMD EPYC).", "RPBE bands of a wire, in VASP (16 atoms): 220 s on 32 vCPUs (Intel Xeon).", "RPBE single point of a bulk crystal, in VASP (4 atoms): 29 s on 16 vCPUs (Intel Xeon)."]}